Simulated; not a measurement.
{"material": "amorphous SiO₂/largely crystalline HfO₂ with an oxide layer of 50% Ra and 50% Zr, at 10.9×10¹⁴ cations/cm²", "family": "thinner and thicker dipole layers between amorphous silica and largely crystalline hafnia", "design": {"dopant": "Ra", "codopant": "Zr", "share": 50, "cations": 12}, "added_cations_1e14_per_cm2": {"Ra": 5.44, "Zr": 5.44}, "method": "Learned potentials made this structure. NEP89 quenched the two films, and PET-MAD relaxed them, and then, with every mass set to 25 u, melted the middle of the stack at 5000 K, held it at 3200 K for 4.5 ps, cooled it to 1400 K in 9 ps and then to 100 K, and relaxed it. r²SCAN at 500 eV (PAW, Γ point, dipole correction) then relaxed it for up to 12 steps, towards 0.12 eV/Å. Atoms tagged 0 stayed where the potentials put them, and those tagged 2 moved as one body. The undoped stacks' and crystalline oxides' values were calculated beforehand in the DFT code, with the same PAW files. A threshold shift is the vacuum step of a blank, which is the same stack with a layer of HfO₂, less this stack's. The blank's layer has as many cations as this one. What HSE06 adds to the blank is taken from a blank with eight. No cell was tested for whether bonds still join the silica to the hafnia.", "check_against_measurements": "At this dose the method failed its check. With La, Al and Y, mean shifts from the blank were 0.37 V off, where predicting no shift gives 0.29, though the three came out in the measured order. From the stack with no layer, which wasn't the check's zero, they were 0.20 V off. The measured values were interpolated or scaled from other doses, and the other elements and quantities are unchecked at this one. No measured shift was compared for Ra. No measured shift was compared for Zr.", "limits": "There is no silicon channel, gate metal or fixed charge, and the layer was put at the interface by hand. The potentials have no explicit long-range electrostatics. PET-MAD's energies favour large dipoles more than r²SCAN's do, so it probably exaggerates differences between layers. The slab's free faces can set its gap. The melt's height is fixed by an assumed volume for each oxide, which the added thickness mostly repeats.", "note": "This is one small glass. Its step scatters from glass to glass by 0.6 to 1.2 V, depending on the layer, so only the mean of many is a prediction. A state's shares are as the DFT code divides it among the atoms, and another division would give other shares.", "zero_of_the_shifts": "The blank only adds HfO₂ to HfO₂, which should shift nothing, yet its vacuum step lies 0.41 ± 0.05 V from that of the stack with no layer, for an unknown cause. So the zero of these shifts is unsure by about that much, and those from the blank were mostly more negative than the measured ones.", "threshold_shift_of_all_cells_V": {"mean": -0.946, "standard_error": 0.072, "cells": 127, "mean_from_the_stack_with_no_layer": -0.534}, "r2SCAN": {"vacuum_step_hafnia_less_silica_eV": 0.323, "slab_gap_eV": 2.964, "highest_filled_state_shares": {"O": 0.95, "Si": 0.0, "Hf": 0.04, "Ra": 0.0, "Zr": 0.0}, "lowest_empty_state_shares": {"O": 0.34, "Si": 0.02, "Hf": 0.0, "Ra": 0.01, "Zr": 0.64}, "threshold_shift_V": -1.574, "largest_force_left_eV_per_angstrom": 0.539, "dopants": {"Ra": {"effective_coordination_number": 6.06, "oxygen_bond_angstrom": 2.817, "share_of_its_oxygens_on_Si": 0.17, "share_of_its_oxygens_on_Hf": 0.74}, "Zr": {"effective_coordination_number": 4.5, "oxygen_bond_angstrom": 2.048, "share_of_its_oxygens_on_Si": 0.57, "share_of_its_oxygens_on_Hf": 0.22}}, "Si_O_Si_bridges": 41, "oxygens_on_one_Si": 14, "O_O_bonds": 0}, "structure_from_the_learned_potentials": {"cell_angstrom": [10.5, 10.5, 31.0], "elements": "O O O O Si O O Si Si Si O O Si O O O O Si Si O O O O O Si Si O Si O O O O O Si Si Si O Si Si Si Si O O O O O O Si O O O O O O O O O O Si Si Si O O Si O O Si O O O Si O O O Hf O O Hf O O O Hf O O Hf O Hf Hf O O O O Hf Hf Hf O O O Hf Hf O O O O O O O Hf Hf Hf Hf O O Hf Hf O O O O Hf O O Hf Hf O Hf O Hf O O O Hf O O O O O O Hf O O O O O Ra O O O O Ra Zr Ra O Ra O O O O Zr O Zr Zr O O O Zr O Zr O Ra O Ra O O", "tags": "010010111110011101101110100110101000000001110010011010100001000001101110212112121222212221121112211222222211111112221111121121121212121222221211111111111111111111111111111111", "positions_angstrom": [[6.782, 2.084, 7.429], [4.914, 8.021, 11.652], [2.41, 1.189, 8.226], [6.141, 0.869, 5.189], [1.347, 10.052, 12.15], [6.708, 7.78, 6.457], [6.152, 8.49, 9.285], [9.758, 2.356, 11.048], [0.071, 4.953, 9.712], [6.647, 2.761, 16.124], [3.12, 6.406, 12.39], [4.824, 8.987, 5.31], [7.979, 6.825, 6.876], [4.143, 3.702, 9.999], [4.573, 6.264, 9.695], [2.302, 8.774, 11.769], [10.348, 5.186, 8.111], [2.63, 0.287, 9.628], [7.734, 8.005, 9.521], [9.706, 1.882, 7.831], [0.023, 3.351, 10.052], [8.394, 5.703, 13.224], [7.022, 6.705, 10.481], [5.014, 4.557, 7.626], [5.401, 0.882, 11.056], [10.426, 5.354, 6.495], [1.465, 5.712, 6.044], [1.984, 5.307, 12.02], [2.278, 9.288, 9.142], [2.702, 5.34, 8.321], [4.85, 2.135, 11.964], [10.083, 3.88, 5.939], [10.404, 1.99, 12.47], [9.359, 0.531, 8.666], [7.016, 2.098, 5.816], [4.957, 0.007, 5.917], [5.346, 5.989, 5.367], [6.513, 0.741, 8.286], [1.21, 9.049, 7.949], [5.143, 7.518, 5.977], [9.977, 2.309, 6.285], [8.515, 8.857, 10.583], [1.783, 0.049, 13.626], [1.582, 0.592, 10.876], [9.336, 6.486, 6.0], [7.905, 10.429, 8.304], [4.075, 0.232, 10.361], [2.366, 6.455, 7.194], [0.948, 1.643, 5.95], [0.714, 5.481, 12.971], [6.232, 1.349, 9.752], [7.331, 5.355, 7.065], [1.444, 5.444, 10.488], [8.602, 1.874, 5.476], [2.95, 3.959, 12.284], [1.222, 7.476, 7.74], [6.362, 3.542, 5.416], [3.753, 7.246, 6.84], [2.174, 0.802, 6.63], [5.496, 7.39, 10.295], [5.979, 4.816, 6.346], [10.334, 9.829, 8.225], [5.356, 10.391, 7.515], [4.13, 4.898, 8.942], [1.809, 9.721, 6.602], [10.383, 9.308, 12.254], [4.44, 3.656, 11.604], [3.577, 0.885, 5.81], [9.336, 0.99, 10.248], [3.717, 8.402, 13.999], [3.487, 7.981, 12.479], [8.545, 7.534, 8.195], [7.587, 5.657, 23.984], [0.286, 9.458, 16.504], [2.335, 6.776, 24.281], [0.601, 3.537, 20.79], [2.377, 9.066, 18.671], [9.337, 1.524, 24.282], [2.52, 0.273, 16.383], [7.585, 8.183, 23.792], [8.655, 4.508, 20.763], [4.085, 4.192, 25.381], [4.077, 2.935, 23.798], [5.836, 8.148, 25.744], [2.335, 1.527, 24.282], [7.197, 3.73, 17.351], [5.837, 6.774, 24.276], [4.085, 9.441, 25.379], [2.338, 5.342, 25.811], [0.634, 0.333, 20.117], [8.738, 0.498, 14.25], [0.582, 8.182, 23.795], [7.495, 2.906, 21.58], [1.86, 3.962, 19.083], [4.167, 5.654, 21.582], [5.839, 5.34, 25.805], [0.584, 2.933, 23.8], [2.104, 2.062, 18.468], [5.224, 4.418, 18.134], [5.836, 1.525, 24.281], [9.336, 2.897, 25.753], [2.333, 8.149, 25.75], [5.836, 0.089, 25.808], [2.337, 0.091, 25.809], [4.085, 0.41, 23.989], [7.585, 2.932, 23.797], [2.259, 6.313, 22.219], [1.156, 0.26, 18.087], [7.427, 6.093, 21.215], [0.479, 5.484, 21.559], [4.228, 2.248, 21.237], [5.97, 1.636, 22.136], [2.391, 1.549, 22.142], [0.585, 9.438, 25.38], [7.586, 9.437, 25.378], [9.336, 0.087, 25.809], [5.975, 4.315, 21.725], [9.785, 0.974, 17.649], [5.804, 6.88, 22.162], [8.721, 3.913, 18.729], [7.803, 2.344, 19.729], [7.586, 0.408, 23.991], [3.704, 7.474, 18.244], [7.015, 7.305, 18.241], [9.335, 8.146, 25.747], [0.517, 1.72, 21.479], [3.16, 4.066, 20.856], [7.587, 4.191, 25.377], [3.801, 6.994, 20.212], [9.335, 5.34, 25.807], [9.369, 6.565, 22.102], [0.586, 4.189, 25.384], [6.231, 5.597, 19.503], [5.835, 2.9, 25.749], [5.339, 8.555, 18.52], [0.586, 0.406, 23.99], [0.588, 5.655, 23.991], [2.334, 2.899, 25.754], [9.338, 6.774, 24.278], [4.077, 8.185, 23.795], [0.979, 5.929, 19.763], [4.085, 5.659, 23.99], [7.664, 7.731, 20.108], [3.269, 5.112, 18.1], [5.778, 6.475, 14.537], [5.053, 3.123, 16.386], [10.175, 3.096, 15.174], [6.42, 0.039, 11.982], [4.236, 0.421, 20.517], [2.125, 2.49, 14.822], [7.72, 5.001, 11.592], [6.477, 9.552, 21.475], [0.092, 3.98, 18.078], [4.773, 0.609, 17.948], [7.109, 1.227, 16.428], [9.348, 5.635, 10.539], [0.51, 7.753, 14.513], [8.48, 5.871, 18.14], [8.951, 2.519, 13.933], [8.365, 3.074, 11.647], [8.821, 10.393, 16.369], [8.312, 9.882, 12.38], [5.667, 4.656, 11.995], [9.15, 1.649, 22.164], [7.157, 3.246, 14.668], [9.981, 7.212, 13.031], [8.19, 8.265, 13.388], [2.021, 9.118, 15.292], [2.784, 7.657, 16.433], [0.186, 6.618, 17.108], [5.486, 6.345, 17.129], [2.365, 9.108, 21.296], [4.879, 2.891, 19.366], [7.942, 8.704, 17.045]]}, "structure_after_r2SCAN": {"cell_angstrom": [10.5, 10.5, 31.0], "elements": "O O O O Si O O Si Si Si O O Si O O O O Si Si O O O O O Si Si O Si O O O O O Si Si Si O Si Si Si Si O O O O O O Si O O O O O O O O O O Si Si Si O O Si O O Si O O O Si O O O Hf O O Hf O O O Hf O O Hf O Hf Hf O O O O Hf Hf Hf O O O Hf Hf O O O O O O O Hf Hf Hf Hf O O Hf Hf O O O O Hf O O Hf Hf O Hf O Hf O O O Hf O O O O O O Hf O O O O O Ra O O O O Ra Zr Ra O Ra O O O O Zr O Zr Zr O O O Zr O Zr O Ra O Ra O O", "tags": "010010111110011101101110100110101000000001110010011010100001000001101110212112121222212221121112211222222211111112221111121121121212121222221211111111111111111111111111111111", "positions_angstrom": [[6.782, 2.084, 7.429], [4.916, 7.979, 11.656], [2.41, 1.189, 8.226], [6.141, 0.869, 5.189], [1.372, 10.051, 12.099], [6.708, 7.78, 6.457], [6.15, 8.48, 9.276], [9.781, 2.384, 11.024], [0.062, 4.981, 9.726], [6.535, 2.546, 15.877], [3.049, 6.423, 12.406], [4.824, 8.987, 5.31], [7.979, 6.825, 6.876], [4.124, 3.682, 9.965], [4.586, 6.267, 9.659], [2.341, 8.79, 11.69], [10.348, 5.186, 8.111], [2.656, 0.279, 9.619], [7.729, 7.996, 9.527], [9.706, 1.882, 7.831], [0.03, 3.372, 10.01], [8.353, 5.775, 13.182], [7.022, 6.691, 10.463], [5.014, 4.557, 7.626], [5.405, 0.882, 11.052], [10.426, 5.354, 6.495], [1.465, 5.712, 6.044], [1.957, 5.302, 12.01], [2.303, 9.286, 9.109], [2.702, 5.34, 8.321], [4.816, 2.128, 11.939], [10.083, 3.88, 5.939], [10.458, 1.994, 12.412], [9.359, 0.531, 8.666], [7.016, 2.098, 5.816], [4.957, 0.007, 5.917], [5.346, 5.989, 5.367], [6.513, 0.741, 8.286], [1.21, 9.049, 7.949], [5.143, 7.518, 5.977], [9.977, 2.309, 6.285], [8.526, 8.854, 10.552], [1.763, 0.024, 13.576], [1.612, 0.613, 10.834], [9.336, 6.486, 6.0], [7.905, 10.429, 8.304], [4.107, 0.206, 10.326], [2.366, 6.455, 7.194], [0.948, 1.643, 5.95], [0.627, 5.39, 12.879], [6.224, 1.364, 9.736], [7.331, 5.355, 7.065], [1.451, 5.481, 10.456], [8.602, 1.874, 5.476], [2.931, 3.959, 12.249], [1.222, 7.476, 7.74], [6.362, 3.542, 5.416], [3.753, 7.246, 6.84], [2.174, 0.802, 6.63], [5.498, 7.383, 10.298], [5.979, 4.816, 6.346], [10.334, 9.829, 8.225], [5.356, 10.391, 7.515], [4.13, 4.898, 8.942], [1.809, 9.721, 6.602], [10.399, 9.347, 12.077], [4.41, 3.651, 11.578], [3.577, 0.885, 5.81], [9.331, 1.012, 10.232], [3.745, 8.502, 13.951], [3.473, 7.983, 12.479], [8.545, 7.534, 8.195], [7.331, 5.611, 23.774], [0.105, 9.171, 16.352], [2.079, 6.73, 24.071], [0.439, 3.389, 20.739], [2.28, 8.917, 18.516], [9.081, 1.479, 24.072], [2.267, 0.193, 16.328], [7.329, 8.137, 23.582], [8.551, 4.428, 20.709], [3.829, 4.146, 25.171], [3.821, 2.89, 23.588], [5.58, 8.103, 25.534], [2.079, 1.481, 24.072], [7.004, 3.511, 17.109], [5.582, 6.729, 24.066], [3.829, 9.396, 25.169], [2.082, 5.296, 25.6], [0.335, -0.025, 20.036], [8.854, 0.51, 14.158], [0.326, 8.137, 23.584], [7.309, 2.832, 21.369], [1.571, 3.762, 18.969], [3.923, 5.429, 21.452], [5.583, 5.295, 25.594], [0.328, 2.887, 23.59], [1.775, 1.79, 18.588], [5.0, 4.162, 17.846], [5.581, 1.479, 24.07], [9.08, 2.852, 25.542], [2.077, 8.103, 25.54], [5.58, 0.043, 25.597], [2.081, 0.045, 25.598], [3.829, 0.364, 23.778], [7.329, 2.887, 23.586], [2.022, 6.206, 21.994], [0.915, -0.015, 18.039], [7.201, 5.985, 21.094], [0.187, 5.365, 21.335], [3.985, 1.994, 20.964], [5.73, 1.605, 21.921], [2.154, 1.347, 21.921], [0.33, 9.392, 25.169], [7.33, 9.391, 25.167], [9.081, 0.042, 25.599], [5.817, 4.314, 21.491], [9.483, 0.564, 17.599], [5.538, 6.824, 21.945], [8.336, 4.019, 18.58], [7.593, 2.334, 19.524], [7.331, 0.362, 23.78], [3.551, 7.349, 18.044], [6.878, 7.064, 18.026], [9.079, 8.1, 25.537], [0.282, 1.513, 21.248], [2.981, 3.85, 20.678], [7.332, 4.145, 25.167], [3.738, 6.487, 19.834], [9.079, 5.294, 25.596], [9.099, 6.525, 21.93], [0.331, 4.144, 25.173], [6.507, 5.179, 19.127], [5.579, 2.854, 25.538], [5.186, 8.391, 18.272], [0.331, 0.36, 23.779], [0.332, 5.609, 23.78], [2.079, 2.854, 25.544], [9.082, 6.728, 24.067], [3.821, 8.139, 23.584], [0.756, 5.751, 19.56], [3.829, 5.613, 23.779], [7.449, 7.522, 19.868], [2.957, 4.644, 17.717], [6.06, 7.099, 14.597], [4.911, 2.868, 16.095], [10.332, 3.292, 15.099], [6.438, 0.046, 11.953], [4.136, 0.184, 20.32], [2.34, 2.398, 14.808], [7.66, 4.978, 11.617], [6.53, 9.558, 21.248], [-0.25, 3.77, 18.059], [4.607, 0.388, 17.739], [6.943, 0.996, 16.136], [9.351, 5.677, 10.561], [0.515, 7.724, 14.171], [8.407, 5.853, 17.503], [9.092, 2.56, 13.936], [8.398, 3.097, 11.617], [8.651, 10.102, 16.177], [8.385, 9.988, 12.347], [5.632, 4.65, 11.934], [8.907, 1.539, 21.952], [7.182, 3.082, 14.482], [9.938, 7.203, 12.754], [8.224, 8.358, 13.312], [1.871, 9.046, 15.237], [2.64, 7.488, 16.214], [0.241, 5.903, 16.396], [5.243, 6.124, 17.045], [2.294, 8.932, 21.19], [4.69, 2.706, 19.14], [7.524, 8.477, 16.59]]}, "run_times": ["melt and quench of 2 cells with the learned potential PET-MAD, 64 runs (174 atoms): 2,303 to 6,166 s each on 4 vCPUs (AMD EPYC, Intel Xeon).", "r²SCAN relaxation, 127 runs (174 atoms): 258 to 2,136 s each on 16 vCPUs (AMD EPYC, Intel Xeon).", "HSE06 single point, 4 runs (174 atoms): 678 to 1,135 s each on 16 vCPUs (AMD EPYC)."]}